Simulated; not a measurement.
{"formula": "SiSe2", "space_group": "P2_1/c", "property": "point defect", "of": {"defect": "Mn on Si's site", "site": ["Si", "4e", 0.1231, 0.0644, 0.1221]}, "method": {"name": "r²SCAN+rVV10 supercell at one k-point, searched from several starting structures in PBEsol, corrected for its size, and set against HSE06's band edges", "program": "VASP 6.6.1, with our DFT code for the band edges and the permittivity, and pydefect 0.10.1 for the correction", "known_error": "Twenty-nine levels of Ti to Cu, nearly all in tetrahedral semiconductors, were 0.2 eV from measured ones on average, but both in gaps of over 3.5 eV were 0.8 too high; formation energies were 0.5 eV off for Schottky and Frenkel pairs, nearly all in halides, and a like calculation of neutral oxygen vacancies was 0.8 eV off."}, "notes": ["Charges from +3 to −3 were calculated, in a supercell of 72 atoms whose images lie 9.6 Å apart. There, at one mean-value k-point, away from Γ, VASP relaxed 35 defect structures with PBEsol, and then, with r²SCAN+rVV10, the best at each charge that the defect held. A relaxation stops, often at its first step in the second functional, once it is predicted to gain under 4 meV more in the first or 8 meV in the second, and that gain is counted. One that runs out of steps may have up to 50 meV left. The size correction (after Kumagai and Oba) uses a static permittivity of 5.0 to 7.2 by axis. Of two sites it is on the one that is lowest at a charge of +3, by 0.02 eV in PBEsol. Its other charges were started only there, and on another site its levels may differ.", "Where Mn has a partly filled d or f shell, its levels are less sure, since r²SCAN misplaces such a shell.", "The remaining notes are on the crystal's structure and ground state.", "The gap in r²SCAN+rVV10 is typically 20 to 30% too narrow, by our tests."], "caution": "Some of these results are doubtful; see the notes after them.", "values": {"host_band_gap_eV": 3.24, "stable_charges": [1, 0, -1, -2], "transition_levels": [{"charges": "+1/0", "above_valence_band_eV": 0.15, "below_conduction_band_eV": 3.09}, {"charges": "0/-1", "above_valence_band_eV": 1.32, "below_conduction_band_eV": 1.92}, {"charges": "-1/-2", "above_valence_band_eV": 2.44, "below_conduction_band_eV": 0.8}], "formation_energy_with_fermi_level_at_valence_band_top_eV": {"+1": 1.11, "0": 1.26, "-1": 2.58, "-2": 5.03}, "formation_energy_with_fermi_level_in_mid_gap_eV": 0.96, "growth_for_these_energies": {"favours_the_defect": "most", "chemical_potentials_from_elements_at_0_K_eV": {"Mn": -1.68, "Si": -1.12}, "in_equilibrium_with": ["solid MnSe₂ (structure by analogy)"]}, "unpaired_electrons": {"+1": 2, "0": 3, "-1": 4, "-2": 5}, "capture_of_a_carrier": {"charge_before": 0, "captures": "electron", "zero_phonon_line_eV": 1.92, "relaxation_energy_eV": 0.42, "mean_phonon_energy_meV": 27, "huang_rhys_factor": null, "classical_barrier_to_nonradiative_capture_eV": null, "emission_peak_if_radiative_eV": 1.5, "emission_width_at_300_K_eV": 0.36}}, "structure": {"cell": {"a": 6.302, "b": 16.984, "c": 6.173, "beta": 100.23}, "sites": [["Si", "4e", 0.1231, 0.0644, 0.1221], ["Si", "4e", 0.3649, 0.1951, 0.3578], ["Se", "4e", 0.0084, 0.0488, 0.7524], ["Se", "4e", -0.0024, 0.6809, 0.2584], ["Se", "4e", 0.4929, 0.1918, 0.7288], ["Se", "4e", 0.4856, 0.0778, 0.2434]], "relaxed_in": "r²SCAN+rVV10", "starting_structure": "a calculated one from the Materials Cloud three-dimensional crystals database, as copied in the data set Massive Atomic Diversity"}, "ground_state": {"method": "r²SCAN+rVV10", "program": "our DFT code", "energy_above_hull_meV_per_atom": 0, "magnetic_order": "none"}, "notes_on_the_results": {"notes": ["Aligned by the mean electrostatic potential, HSE06's valence-band top lies 0.34 eV below r²SCAN+rVV10's, and its conduction-band bottom 0.26 eV above r²SCAN+rVV10's, whose gap is 2.64 eV with the supercell's settings. Unless it is said below, a deep level stays put while those edges move, so its depth changes by that edge's shift.", "At a charge of +1, with two unpaired electrons and 80% of the atoms' spin on one Mn, it has 4 Se at 2.28 Å, where Si had 4 Se at 2.29 Å. At a charge of 0, with three unpaired electrons and 87% of the atoms' spin on one Mn, it has 4 Se at 2.35 Å, where Si had 4 Se at 2.29 Å. At a charge of −1, with four unpaired electrons and 95% of the atoms' spin on one Mn, it has 4 Se at 2.42 Å and 1 Si at 2.93 Å, where Si had 4 Se at 2.29 Å and 1 Si at 2.93 Å. At a charge of −2, with five unpaired electrons and 96% of the atoms' spin on one Mn, it has 4 Se at 2.53 Å and 2 Si at 2.89 to 2.92 Å, where Si had 4 Se at 2.29 Å and 2 Si at 2.93 Å.", "At a charge of 0 the defect can capture an electron from the conduction-band bottom, which frees 1.92 eV. The atoms then move, by 5.5 amu^½ Å in mass-weighted distance, and give 0.42 eV to phonons, so the emission peaks at 1.50 eV. Of that relaxation, 0.06 eV is the correction for the cell's size, mostly for the ions' polarisation beyond it. The motion and its forces are only those within the cell. By the forces that set off that motion, the phonons' mean energy is 27 meV. That makes the band 0.25 eV wide at half its height in the cold, and 0.36 eV at 300 K. The classical barrier to capture and the Huang–Rhys factor are too sensitive to the small forces that were left on the initial structure to be given. Any error in HSE06's gap passes into these energies. Stiff modes rule the phonons' mean energy, so a Huang–Rhys factor made from it would be a lower bound. This isn't the light of a transition within Mn's own d or f shells, which wasn't calculated. In our tests in GaN, this method's emission peaks were 0.15 to 0.9 eV too low.", "Elemental Mn is taken as antiferromagnetic, body-centred cubic δ-Mn. That came out below α-Mn, the real form at room temperature, in the collinear magnetic orders that we calculated. With the Fermi level less than 0.73 eV below the conduction-band bottom its energy is below zero, so it would form until it had pushed the Fermi level back.", "The level (+1/0) lies inside r²SCAN's own valence band, and would leave the gap if it moved with that edge to HSE06's. Only the nearest neighbours are listed, so longer bonds may be left out. HSE06 often makes so wide a gap too narrow, by a few tenths of an eV or, in the widest, by over 2 eV, so levels may lie further from one edge or both than is given, and one just inside the true gap may be missed. The edges' error also passes into the formation energies of charged states, and of those with a shallow or localised carrier."]}, "run_times": {"this_property": ["Our DFT code, r²SCAN single point, 2 runs (24 atoms): 21 s (16 k-points) and 58 s (64 k-points) on 4 vCPUs (Intel Xeon 6975P-C).", "Our DFT code, r²SCAN single point with band energies, 4 runs (24 atoms): from 17 s (30 k-points, bands at 4 k-points) to 80 s (16 k-points, bands at 30 k-points) on 4 vCPUs, summing to 3.1 min.", "Our DFT code, HSE06 single point with band energies (24 atoms, 16 k-points, bands at 2 k-points): 3.0 min on 32 vCPUs (AMD EPYC).", "Our DFT code, r²SCAN DFPT Γ-point phonons, permittivity and Born charges with their ground state (24 atoms, 30 k-points, further k-points of its own for the field's response): 8 s on one H100 GPU.", "pydefect, finite-size charge corrections, 38 runs: 2 to 4 s each on 4 vCPUs (AMD EPYC), summing to 1.7 min.", "Its runs, timed or not, include those on the perfect crystal, and any on an element, but not those behind its hull of competing phases."]}}